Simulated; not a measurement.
{"formula": "Sm2CuAs3O", "space_group": "Pnma", "property": "plasma frequency and Fermi velocity", "method": {"name": "r²SCAN", "program": "Our DFT code and BoltzTraP2 26.3.1", "known_error": "In our tests on 28 metals, its plasma frequencies missed the measured ones by 13% in the median and were mostly too high, most of all in the magnets Fe and FeSn, at 1.7 and 2.6 times the measured."}, "notes": ["BoltzTraP2 interpolated the bands from 540 irreducible k-points. The sums over the Fermi surface are at 300 K, without spin–orbit coupling. The plasma frequency is Drude's, unscreened. All electrons are taken to have one mean free path λ, which isn't calculated. Correlations that make electrons heavier are left out.", "The remaining notes are on the crystal's structure and ground state.", "Sm is calculated as trivalent, with its 4f electrons held in the core, so their moment and levels are left out. Its PAW file is pslibrary's, regenerated with an added f projector that was set by agreement with VASP."], "values": {"plasma_frequency_eV": 2.99, "rms_fermi_velocity_1e5_m_per_s": 8.06, "resistivity_times_mean_free_path_1e-16_ohm_m2": 47.8, "lowest_plasma_frequency_eV": 0.21, "highest_plasma_frequency_eV": 4.43, "resistivity_times_mean_free_path_along_best_axis_1e-16_ohm_m2": 23.7, "resistivity_times_mean_free_path_along_worst_axis_1e-16_ohm_m2": null}, "structure": {"cell": {"a": 34.643, "b": 3.966, "c": 3.986}, "sites": [["Sm", "4c", 0.0333, 0.25, 0.2494], ["Sm", "4c", 0.3245, 0.25, 0.186], ["Cu", "4c", 0.25, 0.25, 0.685], ["As", "4c", 0.1054, 0.25, 0.751], ["As", "4c", 0.2062, 0.25, 0.1854], ["As", "4c", 0.3932, 0.25, 0.6626], ["O", "4c", 0.5, 0.25, 0.7511]], "relaxed_in": "r²SCAN", "starting_structure": "a calculated one from the Materials Project"}, "ground_state": {"method": "r²SCAN", "program": "our DFT code", "energy_above_hull_meV_per_atom": 0, "magnetic_order_without_4f_moments": "none"}, "notes_on_the_results": {"notes": ["The plasma frequency is 4.43 eV along b, 2.67 along c and 0.21 along a, with a root mean square of 2.99. On their own k-mesh, these sums have 0.10 states per eV and atom at the Fermi level.", "The resistivity times λ is 23.7 × 10⁻¹⁶ Ω m² along b, 49.0 along c and 6300 along a, with a harmonic mean of 47.8. A product of over 999 isn't given as a value, since it is only rough, and the k-mesh's noise can make it far too low."]}, "run_times": {"this_property": ["Our DFT code, r²SCAN single point with band energies, 7 runs (28 atoms, 90 k-points): from 24 s (bands at 45 k-points) to 3.0 min (bands at 540 k-points) on 16 vCPUs (AMD EPYC), summing to 13 min.", "BoltzTraP2, band interpolation and Boltzmann transport, 4 runs (28 atoms, 12 bands): from 4 s (113 irreducible k-points) to 5 s (540 irreducible k-points) on 4 vCPUs, summing to 18 s.", "Together these used 3.6 vCPU-hours."]}}